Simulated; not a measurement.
{"formula": "Mg3ZnO4", "space_group": "P-43m", "property": "orbital make-up of the electronic states", "method": {"name": "r²SCAN, with Löwdin's projections of the states", "program": "our DFT code", "known_error": "In our tests on 61 crystals, our DFT code and VASP agreed within 0.05 eV on a centre and 1 point on a share nine times in ten, but another choice of orbitals often changes a share by 10 to 60% of itself, and typically moves a centre by 0.1 eV, or by 0.3 for an early metal's d and 0.7 for a metal's p."}, "notes": ["Our DFT code projects the states on free atoms' orbitals, made orthogonal by Löwdin's method, and our own script averages over energy, so counts and shares are approximate.", "A shell's centre is the mean energy of the middle 80% of its filled states, over all its element's atoms, and its marks are the means around their 10% and 90% points. Its count includes its share of the bonds, so a formally empty shell has one too.", "What a shell has below the lowest energy that is counted, as in the 2s bands of N, O and F, is left out, so its count can be short.", "In our tests against measurement (in arXiv:1505.05245 and arXiv:2007.11150), r²SCAN put the d states of Zn and Cd 1.6 to 3.2 eV too high.", "Energies are from the valence-band top, and states are counted down to −12 eV, or −17 for Zn 3d. A shell may have gaps between its marks, so its centre is a mean and needn't be a level. Weight in a distant band can pull a mark far out, and the centre too.", "The shares of the highest filled and the lowest empty state are means over any states that are degenerate with them. Those within 0.3 eV can differ, since a flatter band nearby can outweigh that state.", "The remaining notes are on the crystal's structure and ground state.", "The gap in r²SCAN is typically 20 to 30% too narrow, by our tests."], "caution": "Some of these results are doubtful; see the notes after them.", "values": {"filled_shells": {"Zn 3d": {"electrons_per_atom": 10.0, "centre_eV": -3.81, "lower_mark_eV": -4.3, "upper_mark_eV": -1.1}, "O 2p": {"electrons_per_atom": 5.5, "centre_eV": -1.57, "lower_mark_eV": -3.7, "upper_mark_eV": -0.3}}, "shares_within_0.3_eV_of_the_valence_band_top_percent": {"O 2p": 83, "Zn 3d": 14, "the rest": 3}, "shares_within_0.3_eV_of_the_conduction_band_bottom_percent": {"O 2p": 6, "the rest": 94}, "shares_of_the_highest_filled_state_percent": {"O 2p": 86, "Zn 3d": 12, "the rest": 2}, "shares_of_the_lowest_empty_state_percent": {"O 2p": 2, "the rest": 98}}, "structure": {"cell": {"a": 4.557}, "sites": [["Mg", "3c", 0, 0.5, 0.5], ["Zn", "1a", 0, 0, 0], ["O", "4e", 0.2518, 0.2518, 0.2518]], "relaxed_in": "r²SCAN", "starting_structure": "a calculated one from the Alexandria database"}, "ground_state": {"method": "r²SCAN", "program": "our DFT code", "energy_above_hull_meV_per_atom": 107, "magnetic_order": "none"}, "notes_on_the_results": {"notes": ["The rest of the states lies in shells that aren't named, such as most elements' outer s, or in no orbital, as between the atoms. At the conduction-band bottom it is so large that the named shells are a poor description. Most metals' empty p shells aren't projected on, so their neighbours' counts and shares take in part of that weight.", "The remaining notes are on the crystal's structure and ground state.", "Another structure of this formula, one from the Materials Project in space group Pm-3m, lies 85 meV per atom below the crystal."]}, "run_times": {"this_property": ["Our DFT code, r²SCAN single point with density of states (8 atoms, 6×6×6 k-mesh, 12×12×12 k-mesh for the density of states): 13 s on 4 vCPUs (AMD EPYC)."]}}